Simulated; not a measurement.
{"formula": "Ga2S3", "space_group": "Imm2", "property": "point defect", "of": {"defect": "Cr on Ga's site"}, "method": {"name": "r²SCAN supercell at one k-point, searched from several starting structures in PBEsol, corrected for its size, and set against HSE06's band edges", "program": "VASP 6.6.1, with our DFT code for the band edges and the permittivity, and pydefect 0.10.1 for the correction", "known_error": "Twenty-nine levels of Ti to Cu, nearly all in tetrahedral semiconductors, were 0.2 eV from measured ones on average, but both in gaps of over 3.5 eV were 0.8 too high; formation energies were 0.5 eV off for Schottky and Frenkel pairs, nearly all in halides, and a like calculation of neutral oxygen vacancies was 0.8 eV off."}, "notes": ["Charges from +3 to −3 were calculated, in a supercell of 50 atoms whose images lie 11.1 Å apart. There, at one mean-value k-point, away from Γ, VASP relaxed 39 defect structures with PBEsol, and then, with r²SCAN, the best at each charge that the defect held. A relaxation stops, often at its first step in the second functional, once it is predicted to gain under 4 meV more in the first or 8 meV in the second, and that gain is counted. One that runs out of steps may have up to 50 meV left. The size correction (after Kumagai and Oba) uses a static permittivity of 7.8 to 11.1 by axis.", "The remaining notes are on the crystal's structure and ground state.", "The gap in r²SCAN is typically 20 to 30% too narrow, by our tests."], "caution": "Some of these results are doubtful; see the notes after them.", "structure": {"cell": {"a": 3.677, "b": 11.139, "c": 5.365}, "sites": [["Ga", "4d", 0, 0.1592, 0], ["S", "2a", 0, 0, 0.2434], ["S", "4d", 0, 0.3337, 0.236]], "relaxed_in": "r²SCAN", "starting_structure": "a calculated one from the Alexandria database"}, "values": {"host_band_gap_eV": 2.58, "stable_charges": [1, 0, -1, -2], "transition_levels": [{"charges": "+1/0", "above_valence_band_eV": 0.34, "below_conduction_band_eV": 2.25}, {"charges": "0/-1", "above_valence_band_eV": 1.36, "below_conduction_band_eV": 1.22}, {"charges": "-1/-2", "above_valence_band_eV": 2.52, "below_conduction_band_eV": 0.06}], "formation_energy_with_fermi_level_at_valence_band_top_eV": {"+1": 1.09, "0": 1.43, "-1": 2.79, "-2": 5.32, "-3": 8.08}, "formation_energy_with_fermi_level_in_mid_gap_eV": 1.43, "growth_for_these_energies": {"favours_the_defect": "most", "chemical_potentials_from_elements_at_0_K_eV": {"Cr": -1.31, "Ga": -0.61}, "in_equilibrium_with": ["solid GaCrS₃ (structure by analogy)"]}, "unpaired_electrons": {"+1": 2, "0": 3, "-1": 4, "-2": 5}, "capture_of_a_carrier": {"charge_before": -1, "captures": "hole", "zero_phonon_line_eV": 1.36, "relaxation_energy_eV": 0.36, "mean_phonon_energy_meV": 34, "huang_rhys_factor": 10.6, "classical_barrier_to_nonradiative_capture_eV": 0.68, "emission_peak_if_radiative_eV": 1.0, "emission_width_at_300_K_eV": 0.35}}, "ground_state": {"method": "r²SCAN", "program": "our DFT code", "energy_above_hull_meV_per_atom": 0, "magnetic_order": "none"}, "notes_on_the_results": {"notes": ["Aligned by the mean electrostatic potential, HSE06's valence-band top lies 0.43 eV below r²SCAN's, and its conduction-band bottom 0.20 eV above r²SCAN's, whose gap is 1.95 eV with the supercell's settings. Unless it is said below, a deep level stays put while those edges move, so its depth changes by that edge's shift.", "At a charge of +1, with two unpaired electrons and 82% of the atoms' spin on one Cr, it has 4 S at 2.11 to 2.24 Å, where Ga had 4 S at 2.20 to 2.32 Å. At a charge of 0, with three unpaired electrons and 88% of the atoms' spin on one Cr, it has 4 S at 2.18 to 2.33 Å, where Ga had 4 S at 2.20 to 2.32 Å. At a charge of −1, with four unpaired electrons and 92% of the atoms' spin on one Cr, it has 4 S at 2.25 to 2.48 Å, where Ga had 4 S at 2.20 to 2.32 Å. At a charge of −2, with five unpaired electrons and 91% of the atoms' spin on one Cr, it has 4 S at 2.36 to 2.43 Å, where Ga had 4 S at 2.20 to 2.32 Å.", "At a charge of −1 the defect can capture a hole from the valence-band top, which frees 1.36 eV. The atoms then move, by 2.5 amu^½ Å in mass-weighted distance, and give 0.36 eV to phonons, so the emission peaks at 1.00 eV. Of that relaxation, 0.12 eV is the correction for the cell's size, mostly for the ions' polarisation beyond it. The motion and its forces are only those within the cell. By the forces that set off that motion, the phonons' mean energy is 34 meV, and so the Huang–Rhys factor is 11. That makes the band 0.26 eV wide at half its height in the cold, and 0.35 eV at 300 K. The two states' parabolas cross 0.68 eV up, which is the classical barrier to capture without light. Any error in HSE06's gap passes into these energies. Stiff modes rule the phonons' mean energy, so the Huang–Rhys factor is a lower bound. This isn't the light of a transition within Cr's own d or f shells, which wasn't calculated. In our tests in GaN, this method's emission peaks were 0.15 to 0.9 eV too low.", "Where Cr has a partly filled d or f shell, its levels are less sure, since r²SCAN misplaces such a shell. That near the conduction-band bottom, and at so high a charge, (−1/−2) may not lie in the gap at all, given the error of the correction for the cell's size.", "With the Fermi level at the valence-band top, the formation energy is 2.89 eV at a charge of +3. By these runs that charge is never stable, and in a larger cell the defect may not keep it.", "At a charge of −3, where it isn't stable, the last carriers may be the band's own, which only so small a cell holds near the defect. The level (+1/0) lies inside r²SCAN's own valence band, and would leave the gap if it moved with that edge to HSE06's. The level (−1/−2) lies inside r²SCAN's own conduction band, and would leave the gap if it moved with that edge to HSE06's. Only the nearest neighbours are listed, so longer bonds may be left out. HSE06 often makes so wide a gap too narrow, by a few tenths of an eV or, in the widest, by over 2 eV, so levels may lie further from one edge or both than is given, and one just inside the true gap may be missed. The edges' error also passes into the formation energies of charged states, and of those with a shallow or localised carrier.", "Another form of this crystal is 3 meV per atom lower, so this one may be unstable to a distortion that this supercell can't hold."]}, "run_times": {"this_property": ["Our DFT code, r²SCAN single point (5 atoms, 72 k-points): 5 s on 4 vCPUs (AMD EPYC).", "Our DFT code, HSE06 single point with band energies (5 atoms, 72 k-points, bands at 2 k-points): 21 s on 16 vCPUs (AMD EPYC).", "Our DFT code, r²SCAN single point with band energies (5 atoms, 243 k-points, bands at 4 k-points): 7 s on 4 vCPUs (AMD EPYC).", "Our DFT code, r²SCAN DFPT Γ-point phonons, permittivity and Born charges with their ground state (5 atoms, 128 k-points, further k-points of its own for the field's response): 19 s on 16 vCPUs (AMD EPYC).", "pydefect, finite-size charge corrections, 41 runs: 2 to 4 s each on 4 vCPUs, summing to 98 s.", "Its runs, timed or not, include those on the perfect crystal, and any on an element, but not those behind its hull of competing phases."]}}